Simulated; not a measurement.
{"formula": "Sr2Pd3CuSb4", "space_group": "P-4m2", "property": "optical response and colour of a metal", "method": {"name": "r²SCAN", "program": "dft", "known_error": "In our tests on 21 metals, its reflectance near 633 nm missed the measured one by 4 percentage points in the median, but by 19 to 28 in copper, TiN and AuAl₂, and in an earlier test by 38 in VN."}, "notes": ["The spectrum is that of independent particles, without local fields or spin–orbit coupling. The free electrons' damping isn't calculated, but taken as 0.1 eV. The transitions between bands are smeared by 0.1 eV, and their lifetimes, which would smooth peaks and dips, are left out.", "A reflectance is a flat surface's at normal incidence, and the colour is that of its mirror reflection in daylight. They and ε are means over polarisations. The film is free-standing and has that mean ε, and the sunlight is AM1.5G. The sphere is far smaller than the wavelength, and a value for a range is a mean over photon energy. The dip is the lowest clear local minimum from 390 to 750 nm, and its place is only rough.", "The lowest plasmon is taken as the first energy at which ε₁ rises through zero with an ε₂ under 2, or under 5 if that zero is sharp. The strongest peak of energy loss can lie far higher. Over 8 eV ε₁ often grazes zero, so the plasmon can be many eV wide, and another zero could have counted. Its energy hasn't been tested against measurement."], "values": {"unscreened_plasma_energy_of_free_electrons_eV": 4.2, "least_unscreened_plasma_energy_over_polarisations_eV": 3.46, "polarisation_of_plasmon_and_onset": "across c", "lowest_plasmon_eV": 13.25, "interband_onset_eV": null, "reflectance_percent": {"450 nm": 30, "550 nm": 35, "633 nm": 55, "650 nm": 57}, "permittivity_at_633_nm": {"ε1": -4.7, "ε2": 6.6}, "dip_in_reflectance": {"wavelength_nm": 500, "reflectance_percent": 24}, "interband_ε2": {"0.5 eV": 64, "0.75 eV": 39, "1 eV": 30, "1.25 eV": 19, "1.5 eV": 11, "2 eV": 6.0, "3 eV": 8.9, "5 eV": 7.9}, "plasmonic_quality_−ε1/ε2_at_633_nm": 0.71, "colour_CIELAB": {"L*": 68, "a*": 18, "b*": 11, "C*": 21}, "sunlight_absorbed_by_an_opaque_piece_percent": 42, "daylight_through_a_10_nm_film_percent": 58, "width_of_hyperbolic_range_eV": 0.0, "absorption_of_a_small_sphere_in_water_um2_per_um3": {"400 to 700 nm": 26, "700 to 1350 nm": 7.1}, "mean_interband_ε2_from_800_to_2500_nm": 30}, "structure": {"cell": {"a": 4.633, "c": 10.838}, "sites": [["Sr", "2g", 0, 0.5, 0.2399], ["Pd", "1a", 0, 0, 0], ["Pd", "2g", 0, 0.5, 0.6291], ["Cu", "1b", 0.5, 0.5, 0], ["Sb", "1c", 0.5, 0.5, 0.5], ["Sb", "1d", 0, 0, 0.5], ["Sb", "2g", 0, 0.5, 0.8742]], "relaxed_in": "r²SCAN", "starting_structure": "a calculated one from the Alexandria database"}, "ground_state": {"method": "r²SCAN", "program": "dft", "energy_above_hull_meV_per_atom": 6, "magnetic_order": "none"}, "notes_on_the_results": {"notes": ["The free electrons' plasma energy is 4.20 eV (4.5 across c and 3.5 along c). The plasmon is given for light polarised across c, where the crystal conducts best. That polarisation's ε₁ first rises through zero at 2.34 eV, but with an ε₂ of 5.1 that is too damped to count as a plasmon. The lowest zero that is sharp, or has little loss, is the plasmon at 13.25 eV.", "Up to 8 eV, the mean ε₂ of the transitions between bands has a local peak of 9.8 at 3.3 eV. For light polarised across c, the ε₂ of the transitions between bands is already over 1 at 0.3 eV, the lowest energy that is looked at, so no onset is given. A clear window, in which it stays under 1 just above the plasmon, is looked for only where the plasmon lies under 5 eV.", "At 633 nm, by axis, ε is −5.5 + 6.6i across c and −3.1 + 6.5i along c. Depending on the polarisation, it reflects 59% across c and 48% along c, a contrast of 10 points by the unrounded values.", "Between 0.5 and 5 eV, a small sphere of it in water absorbs with its most prominent peak at 2.15 eV, where its cross-section for each volume is 40 μm² per μm³ and ε is −2.6 + 5.5i for the polarisation that absorbs most. By 5 eV that cross-section has risen further, to 59. The sphere's plasmon needs ε₁ near −3.5 and a small ε₂.", "From 6.31 eV to 6.95 eV, ε₁ is negative for one polarisation and positive for another, and that is the widest of several such stretches. But to count as hyperbolic it has to be larger in size than ε₂ in both, and no such range is 0.05 eV wide. Within that stretch it comes nearest at 6.52 eV, where ε is −0.81 + 5.2i across c and 0.43 + 4.9i along c."]}, "run_times": {"this_property": ["r²SCAN single point with independent-particle optics (10 atoms, 256 k-points, 128-point k-mesh for the optics, 169 bands, k·p interpolation between the k-points): 1.7 min on 4 vCPUs (AMD EPYC)."]}}